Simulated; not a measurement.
{"material": "amorphous SiO₂/largely crystalline HfO₂ with an oxide layer of 75% La and 25% P", "family": "dipole layers between amorphous silica and largely crystalline hafnia", "design": {"dopant": "La", "codopant": "P", "share": 25}, "added_cations_1e14_per_cm2": {"La": 5.44, "P": 1.81}, "method": "Learned potentials made this structure. NEP89 quenched the two films, and PET-MAD relaxed them, and then, with every mass set to 25 u, melted the middle of the stack at 5000 K, held it at 3200 K for 4.5 ps, cooled it to 1400 K in 9 ps and then to 100 K, and relaxed it. r²SCAN at 500 eV (PAW, Γ point, dipole correction) then relaxed it for up to 12 steps, towards 0.12 eV/Å. Atoms tagged 0 stayed where the potentials put them, and those tagged 2 moved as one body. The undoped stacks' and crystalline oxides' values were calculated beforehand in the DFT code, with the same PAW files. A threshold shift is the vacuum step of a blank, which is the same stack with a layer of HfO₂, less this stack's. In trials with P alone, no chain of bonds joined the silica to the hafnia in 3 of 16 cells. The shift of such a cell is that of two separate faces with the oxide between them, and not of a bonded gate stack.", "check_against_measurements": "This method missed its check: for six elements, differences between mean shifts were 0.32 V off, where 0.25 was allowed and predicting no change gives 0.44. That supports a large change's direction, and not its size. The other quantities are unchecked. No measured shift was compared for P.", "limits": "There is no silicon channel, gate metal or fixed charge, and the layer was put at the interface by hand. The potentials have no explicit long-range electrostatics. PET-MAD's energies favour large dipoles more than r²SCAN's do, so it probably exaggerates differences between layers. The slab's free faces can set its gap. The melt's height is fixed by an assumed volume for each oxide, which the added thickness mostly repeats.", "note": "This is one small glass. Its step scatters from glass to glass by 0.6 to 1.2 V, depending on the layer, so only the mean of many is a prediction. A state's shares are as the DFT code divides it among the atoms, and another division would give other shares.", "zero_of_the_shifts": "The blank only adds HfO₂ to HfO₂, which should shift nothing, yet its vacuum step lies 0.26 ± 0.05 V from that of the stack with no layer, for an unknown cause. So the zero of these shifts is unsure by about that much, and those from the blank were mostly more negative than the measured ones.", "threshold_shift_of_all_cells_V": {"mean": -0.515, "standard_error": 0.074, "cells": 128, "mean_from_the_stack_with_no_layer": -0.25}, "r2SCAN": {"vacuum_step_hafnia_less_silica_eV": -0.67, "slab_gap_eV": 4.317, "highest_filled_state_shares": {"O": 0.94, "Si": 0.02, "Hf": 0.0, "P": 0.0, "La": 0.03}, "lowest_empty_state_shares": {"O": 0.4, "Si": 0.0, "Hf": 0.6, "P": 0.0, "La": 0.0}, "threshold_shift_V": -0.889, "largest_force_left_eV_per_angstrom": 0.11, "dopants": {"La": {"effective_coordination_number": 5.24, "oxygen_bond_angstrom": 2.402, "share_of_its_oxygens_on_Si": 0.44, "share_of_its_oxygens_on_Hf": 0.36}, "P": {"effective_coordination_number": 3.96, "oxygen_bond_angstrom": 1.533, "share_of_its_oxygens_on_Si": 0.25, "share_of_its_oxygens_on_Hf": 0.12}}, "Si_O_Si_bridges": 43, "oxygens_on_one_Si": 10, "O_O_bonds": 0}, "structure_from_the_learned_potentials": {"cell_angstrom": [10.5, 10.5, 30.0], "elements": "O O Si O O O O Si Si O O Si O O O Si O O Si Si Si O O Si O O O Si O O Si Si O O O O O Si Si O O O Si Si O O Si O O Si O O O O O O O O O Si O Si Si O O O O Si Si O O Si O Hf O Hf O Hf Hf O O Hf Hf O O O O Hf O O O O O O O Hf O Hf O Hf O Hf O O Hf O O Hf O O O Hf O Hf O O O O O Hf O O O Hf O O O O Hf Hf O Hf Hf Hf O O O Hf O O O O O Hf O O O O P O P O O La O La O La O La O La O O La O", "tags": "0111010001010011100100100000110011000100101011101110101000011010111101111122111211212222112221121111121221112222222211111211121212211212222112221111111111111111111111", "positions_angstrom": [[2.293, 9.936, 7.368], [7.793, 0.499, 10.157], [4.421, 2.399, 16.529], [4.682, 9.05, 12.753], [10.026, 10.475, 7.573], [5.222, 7.3, 10.648], [7.614, 9.796, 6.264], [3.198, 8.731, 6.773], [0.568, 2.601, 8.841], [4.223, 1.665, 12.929], [9.346, 1.275, 5.476], [3.885, 1.315, 11.359], [1.461, 1.271, 8.849], [9.196, 4.045, 5.608], [5.986, 3.606, 12.994], [6.32, 6.32, 9.96], [0.551, 9.716, 12.357], [6.15, 9.936, 8.42], [1.002, 10.329, 8.267], [6.953, 4.122, 11.82], [3.392, 6.002, 7.65], [3.493, 7.612, 7.926], [1.093, 5.922, 12.786], [0.441, 7.893, 5.973], [5.853, 1.203, 6.458], [0.282, 7.858, 7.615], [1.754, 5.787, 7.716], [6.083, 5.442, 6.915], [7.79, 6.825, 10.473], [5.165, 0.543, 10.738], [0.398, 6.431, 8.425], [9.341, 2.633, 6.397], [6.722, 7.44, 12.802], [3.605, 2.767, 10.609], [2.081, 8.043, 5.701], [0.166, 2.857, 7.299], [4.703, 9.292, 6.292], [2.997, 4.121, 9.901], [6.062, 10.117, 6.803], [10.09, 9.16, 5.392], [3.836, 0.968, 16.076], [6.029, 2.026, 8.919], [5.144, 7.592, 12.3], [9.2, 10.286, 6.168], [0.921, 9.495, 9.683], [1.478, 3.759, 9.447], [1.649, 9.49, 11.128], [9.614, 5.577, 7.829], [9.4, 1.082, 12.135], [5.389, 2.381, 13.862], [9.786, 2.326, 9.8], [6.267, 6.156, 8.358], [4.326, 6.46, 13.083], [4.55, 5.86, 6.448], [2.153, 7.972, 11.396], [10.116, 6.56, 5.461], [7.469, 5.895, 6.142], [5.995, 3.833, 6.919], [8.076, 2.392, 7.376], [6.271, 0.569, 9.582], [6.356, 1.297, 14.511], [9.087, 5.544, 6.253], [8.707, 1.671, 10.784], [3.85, 4.76, 8.619], [2.665, 0.247, 11.275], [9.339, 7.447, 12.676], [4.648, 3.225, 15.084], [1.578, 6.426, 11.331], [6.465, 2.39, 7.401], [7.753, 2.841, 11.303], [2.776, 5.34, 10.955], [8.035, 6.805, 12.105], [6.247, 4.737, 20.826], [8.151, 0.64, 20.462], [4.638, 0.552, 22.599], [8.13, 1.814, 24.178], [1.007, 4.731, 18.868], [0.884, 6.011, 20.44], [2.668, 3.509, 19.131], [6.376, 2.965, 24.606], [5.791, 2.515, 17.42], [6.344, 8.754, 18.376], [9.876, 4.4, 23.075], [7.192, 7.041, 17.9], [4.637, 5.802, 22.593], [9.882, 0.523, 24.552], [1.126, 0.557, 22.594], [4.632, 7.061, 24.175], [3.12, 3.075, 17.23], [8.203, 2.071, 18.917], [9.885, 8.215, 24.605], [8.133, 8.53, 22.791], [4.634, 8.529, 22.786], [4.924, 7.518, 19.43], [1.452, 9.951, 19.012], [4.63, 1.814, 24.178], [0.995, 2.201, 18.859], [4.541, 5.831, 20.475], [4.629, 10.028, 18.871], [6.523, 3.56, 19.146], [9.926, 9.912, 20.708], [1.127, 1.814, 24.176], [10.089, 7.108, 19.334], [1.126, 3.281, 22.785], [1.129, 7.065, 24.171], [2.967, 9.888, 20.987], [8.318, 4.534, 18.583], [9.844, 3.325, 19.399], [6.386, 0.524, 24.549], [4.629, 3.276, 22.783], [2.879, 5.772, 24.537], [9.882, 9.652, 23.078], [8.125, 5.807, 22.594], [2.878, 4.395, 23.072], [8.127, 3.28, 22.787], [1.121, 5.805, 22.591], [9.505, 2.51, 15.865], [3.069, 1.89, 20.291], [9.88, 1.885, 20.815], [10.1, 9.185, 18.525], [2.805, 4.647, 20.896], [2.88, 8.212, 24.603], [6.213, 1.993, 20.374], [4.733, 0.653, 20.545], [10.059, 0.246, 17.307], [6.38, 5.772, 24.551], [8.066, 9.757, 18.881], [6.38, 8.214, 24.608], [3.116, 8.665, 19.305], [6.385, 9.647, 23.08], [8.137, 0.556, 22.596], [1.162, 0.801, 20.478], [8.955, 6.313, 17.637], [6.378, 4.399, 23.077], [6.454, 9.592, 16.621], [9.877, 2.966, 24.605], [2.88, 0.523, 24.545], [8.131, 7.062, 24.179], [2.878, 2.964, 24.603], [6.422, 9.946, 20.941], [9.377, 5.758, 15.76], [1.132, 8.532, 22.781], [9.876, 5.773, 24.547], [2.883, 9.648, 23.078], [9.498, 10.15, 14.241], [0.53, 6.454, 10.031], [6.126, 4.827, 10.635], [2.609, 7.115, 20.451], [2.481, 7.997, 16.35], [2.035, 6.773, 15.523], [10.312, 0.344, 13.174], [4.568, 4.448, 18.97], [1.423, 3.656, 14.948], [10.356, 7.786, 14.637], [3.998, 8.13, 16.486], [1.217, 1.508, 16.175], [1.941, 7.819, 17.796], [9.876, 4.025, 14.302], [10.011, 4.567, 20.957], [7.985, 0.998, 16.566], [9.637, 8.104, 16.917], [3.008, 5.05, 14.151], [1.854, 9.224, 15.652], [8.044, 5.151, 12.469], [4.885, 9.757, 14.88], [0.784, 1.354, 13.711]]}, "structure_after_r2SCAN": {"cell_angstrom": [10.5, 10.5, 30.0], "elements": "O O Si O O O O Si Si O O Si O O O Si O O Si Si Si O O Si O O O Si O O Si Si O O O O O Si Si O O O Si Si O O Si O O Si O O O O O O O O O Si O Si Si O O O O Si Si O O Si O Hf O Hf O Hf Hf O O Hf Hf O O O O Hf O O O O O O O Hf O Hf O Hf O Hf O O Hf O O Hf O O O Hf O Hf O O O O O Hf O O O Hf O O O O Hf Hf O Hf Hf Hf O O O Hf O O O O O Hf O O O O P O P O O La O La O La O La O La O O La O", "tags": "0111010001010011100100100000110011000100101011101110101000011010111101111122111211212222112221121111121221112222222211111211121212211212222112221111111111111111111111", "positions_angstrom": [[2.293, 9.936, 7.368], [7.775, 0.59, 10.192], [4.4, 2.562, 16.372], [4.461, 9.041, 12.617], [10.026, 10.475, 7.573], [5.202, 7.267, 10.583], [7.614, 9.796, 6.264], [3.198, 8.731, 6.773], [0.568, 2.601, 8.841], [4.133, 1.604, 12.889], [9.346, 1.275, 5.476], [3.861, 1.288, 11.302], [1.461, 1.271, 8.849], [9.196, 4.045, 5.608], [5.817, 3.551, 12.699], [6.347, 6.326, 9.939], [0.669, 9.642, 12.35], [6.15, 9.936, 8.42], [1.002, 10.329, 8.267], [6.957, 4.152, 11.768], [3.392, 6.002, 7.65], [3.493, 7.612, 7.926], [1.108, 5.995, 12.753], [0.441, 7.893, 5.973], [5.853, 1.203, 6.458], [0.282, 7.858, 7.615], [1.754, 5.787, 7.716], [6.083, 5.442, 6.915], [7.783, 6.885, 10.479], [5.176, 0.533, 10.736], [0.398, 6.431, 8.425], [9.341, 2.633, 6.397], [6.67, 7.711, 12.718], [3.613, 2.737, 10.551], [2.081, 8.043, 5.701], [0.166, 2.857, 7.299], [4.703, 9.292, 6.292], [3.002, 4.099, 9.885], [6.062, 10.117, 6.803], [10.09, 9.16, 5.392], [3.801, 1.13, 15.979], [6.029, 2.026, 8.919], [5.086, 7.637, 12.212], [9.2, 10.286, 6.168], [0.893, 9.471, 9.655], [1.48, 3.758, 9.436], [1.696, 9.441, 11.06], [9.614, 5.577, 7.829], [9.553, 0.978, 11.984], [5.34, 2.391, 13.694], [9.758, 2.38, 9.754], [6.267, 6.156, 8.358], [4.418, 6.405, 12.973], [4.55, 5.86, 6.448], [2.229, 7.932, 11.258], [10.116, 6.56, 5.461], [7.469, 5.895, 6.142], [5.995, 3.833, 6.919], [8.076, 2.392, 7.376], [6.274, 0.576, 9.583], [6.365, 1.353, 14.305], [9.087, 5.544, 6.253], [8.75, 1.717, 10.801], [3.85, 4.76, 8.619], [2.663, 0.227, 11.125], [9.298, 7.445, 12.697], [4.695, 3.309, 14.903], [1.608, 6.413, 11.287], [6.465, 2.39, 7.401], [7.992, 2.948, 11.501], [2.78, 5.303, 10.945], [7.946, 6.929, 12.118], [6.222, 5.067, 20.58], [8.11, 1.008, 20.222], [4.607, 0.924, 22.344], [8.099, 2.186, 23.923], [0.98, 5.062, 18.596], [0.91, 6.326, 20.2], [2.643, 3.843, 18.843], [6.345, 3.337, 24.352], [5.75, 2.723, 17.269], [6.342, 9.054, 18.213], [9.845, 4.772, 22.821], [7.252, 7.38, 17.736], [4.606, 6.174, 22.339], [9.852, 0.895, 24.298], [1.095, 0.929, 22.34], [4.601, 7.433, 23.92], [3.116, 3.37, 16.957], [8.18, 2.412, 18.678], [9.854, 8.587, 24.35], [8.102, 8.902, 22.537], [4.603, 8.901, 22.532], [4.917, 7.825, 19.216], [1.416, 10.19, 18.799], [4.599, 2.186, 23.923], [0.978, 2.519, 18.61], [4.516, 6.143, 20.225], [4.6, 10.33, 18.653], [6.505, 3.885, 18.911], [9.893, 10.268, 20.484], [1.096, 2.187, 23.922], [10.13, 7.457, 19.132], [1.096, 3.653, 22.531], [1.098, 7.437, 23.917], [2.932, 10.285, 20.757], [8.298, 4.858, 18.366], [9.83, 3.653, 19.165], [6.355, 0.896, 24.295], [4.598, 3.648, 22.528], [2.848, 6.144, 24.283], [9.851, 10.024, 22.824], [8.094, 6.179, 22.34], [2.847, 4.767, 22.818], [8.096, 3.652, 22.533], [1.09, 6.177, 22.337], [9.424, 2.693, 15.46], [3.063, 2.236, 19.996], [9.864, 2.227, 20.572], [10.036, 9.516, 18.348], [2.767, 4.973, 20.622], [2.849, 8.584, 24.349], [6.21, 2.334, 20.165], [4.711, 1.01, 20.294], [10.038, 0.562, 17.126], [6.349, 6.144, 24.296], [8.033, 10.115, 18.662], [6.349, 8.586, 24.354], [3.115, 8.984, 19.149], [6.354, 10.019, 22.826], [8.107, 0.929, 22.342], [1.146, 1.124, 20.212], [8.994, 6.62, 17.47], [6.347, 4.771, 22.823], [6.403, 9.832, 16.446], [9.846, 3.338, 24.35], [2.849, 0.895, 24.291], [8.1, 7.434, 23.924], [2.848, 3.336, 24.348], [6.387, 10.285, 20.691], [9.408, 6.007, 15.622], [1.101, 8.904, 22.526], [9.845, 6.145, 24.293], [2.852, 10.02, 22.824], [9.726, 10.335, 14.221], [0.519, 6.422, 10.026], [6.254, 4.778, 10.478], [2.621, 7.454, 20.308], [2.689, 7.99, 16.111], [1.988, 6.771, 15.48], [10.507, 0.396, 13.059], [4.551, 4.777, 18.707], [1.381, 3.773, 14.74], [10.487, 7.974, 14.534], [4.205, 7.896, 16.039], [1.176, 1.76, 15.917], [2.243, 8.022, 17.585], [9.852, 4.352, 14.075], [10.001, 4.923, 20.704], [7.944, 1.233, 16.338], [9.722, 8.393, 16.731], [3.081, 5.128, 14.158], [2.178, 9.238, 15.353], [7.816, 5.293, 12.546], [4.787, 9.864, 14.711], [1.034, 1.41, 13.434]]}, "run_times": ["melt and quench of 2 cells with the learned potential PET-MAD, 64 runs (166 atoms): 2,518 to 6,995 s each on 4 vCPUs (AMD EPYC, Intel Xeon).", "r²SCAN relaxation, 128 runs (166 atoms): 120 to 967 s each on 16 vCPUs (AMD EPYC, Intel Xeon).", "HSE06 single point, 4 runs (166 atoms): 465 to 1,938 s each on 16 vCPUs (AMD EPYC, Intel Xeon)."]}